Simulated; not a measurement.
{"formula": "LaNi3P2", "space_group": "C2/m", "property": "Bader charges", "method": {"name": "r²SCAN, with Bader's analysis of the density", "program": "our DFT code", "known_error": "In our tests on over 100 crystals, our DFT code's and VASP's mean charges of an element differed by 0.01 e in the median, and by about 0.3 e at most, in perchlorates, where our DFT code's match a calculation with all the electrons."}, "notes": ["Sites are numbered by element in the order of the structure's list, and are given only where an element's atoms differ by 0.05 e or more.", "A Bader charge is not an oxidation state: in a salt it's usually smaller, and in an alloy it also counts how the atoms share the space.", "Our own script averages the atoms' charges, and gives any maximum of the density on a bond between two like atoms of a non-metal or metalloid to those atoms.", "Electrons between the atoms, as in an electride, count as an atom's unless the density has a maximum there."], "caution": "The crystal's structure or ground state is in some doubt; see the notes after the results.", "values": {"mean_charges_e": {"La": 1.52, "Ni": 0.02, "P": -0.79}, "charges_of_unlike_sites_e": {"Ni1": 0.02, "Ni2": 0.05, "Ni3": -0.01}, "mean_basin_volumes_Å3": {"La": 20.5, "Ni": 11.5, "P": 16.9}}, "structure": {"cell": {"a": 14.468, "b": 3.787, "c": 7.094, "beta": 113.87}, "sites": [["La", "4i", 0.1498, 0, 0.0653], ["Ni", "4i", 0.0448, 0, 0.3803], ["Ni", "4i", 0.3143, 0, 0.5567], ["Ni", "4i", 0.4051, 0, 0.3341], ["P", "4i", 0.1873, 0, 0.6628], ["P", "4i", 0.4763, 0, 0.7865]], "relaxed_in": "r²SCAN", "starting_structure": "a calculated one from the Alexandria database"}, "ground_state": {"method": "r²SCAN", "program": "our DFT code", "energy_above_hull_meV_per_atom": 67, "magnetic_order": "ferromagnetic", "kind_of_order_is_decided_in_this_method": false}, "notes_on_the_results": {"notes": ["The remaining notes are on the crystal's structure and ground state.", "The magnetic order is undecided, since the lowest states are too close to rank with confidence. DFT often gives a metal weak moments that the real one lacks, so this one's may not be real."]}, "run_times": {"this_property": ["Our DFT code, r²SCAN single point with Bader charges (12 atoms, 525 k-points, spin-polarised): 1.9 min on 16 vCPUs (AMD EPYC)."]}}